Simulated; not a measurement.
{"formula": "Ca2WO5", "space_group": "P2_1/c", "property": "spin–orbit splittings at the band edges", "method": {"name": "r²SCAN with spin–orbit coupling", "program": "dft", "known_error": "In our tests on 11 semiconductors with no atom heavier than tellurium, r²SCAN's split-off energies were typically 5% under the measured ones (in Carrier and Wei, arXiv:cond-mat/0403409), while its gaps are usually too narrow, and its spin splittings have had only one test against measurement (Sakano et al., arXiv:1205.3005)."}, "notes": ["The bands, and so the gap, were made self-consistent with spin–orbit coupling, with no atom moved.", "The crystal has an inversion, which with time reversal keeps every level twofold, so no band's spins are split.", "The remaining notes are on the crystal's structure and ground state.", "In a wide-gap oxide of Ti, V, Nb, Ta, Mo or W, the gap in r²SCAN is typically 0 to 15% below the measured edge of absorption, by our tests."], "caution": "The crystal's structure or ground state is in some doubt; see the notes after the results.", "values": {"r²SCAN_gap_without_the_coupling_eV": 3.22, "r²SCAN_gap_with_the_coupling_eV": 3.16, "valence_top_at": "Γ", "conduction_bottom_at": "Γ", "valence_spin_splitting_meV": 0, "valence_spin_splitting_coefficient_α_eV_Å": 0, "conduction_spin_splitting_meV": 0, "conduction_spin_splitting_coefficient_α_eV_Å": 0}, "structure": {"cell": {"a": 7.435, "b": 5.285, "c": 11.062, "beta": 109.11}, "sites": [["Ca", "4e", 0.1542, 0.0812, 0.3137], ["Ca", "4e", 0.3406, 0.5103, 0.1292], ["W", "2a", 0, 0, 0], ["W", "2b", 0.5, 0, 0], ["O", "4e", 0.0055, 0.229, 0.6126], ["O", "4e", 0.1139, 0.7033, 0.6457], ["O", "4e", 0.2511, 0.1277, 0.0003], ["O", "4e", 0.3929, 0.6926, 0.9276], ["O", "4e", 0.4438, 0.1538, 0.8332]], "relaxed_in": "r²SCAN", "starting_structure": "a calculated one from the Materials Project"}, "ground_state": {"method": "r²SCAN", "program": "dft", "energy_above_hull_meV_per_atom": 41, "magnetic_order": "none"}, "notes_on_the_results": {"notes": ["Without the coupling, neither edge is a threefold level that lies clear of the other bands, so no split-off energy is given.", "The remaining notes are on the crystal's structure and ground state.", "Learned potentials relaxed some other structures of this formula and put them higher, and DFT didn't calculate them, so one may still be lower."]}, "run_times": {"this_property": ["r²SCAN+SOC single point with band energies (32 atoms, 24 k-points, with a search for the band edges over many further k-points): 34 s on 16 vCPUs (AMD EPYC)."]}}